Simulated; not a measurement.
{"formula": "BaNi2Rh", "space_group": "R3m", "property": "electric field gradients and quadrupole couplings", "method": {"name": "r²SCAN", "program": "our DFT code", "known_error": "In our tests on 74 crystals, none a known magnet or with a U, 83 quadrupole couplings lay typically 10% from the measured ones, but small ones can be far off, and in four salts with nearly degenerate d orbitals Fe's Mössbauer splittings were mostly 1.6 to 3 times too large."}, "notes": ["The gradients are for atoms at rest. Vzz is the tensor's principal value of largest size. A coupling is the size of eQVzz/h, for the isotope's tabulated quadrupole moment Q (Stone, IAEA, INDC(NDS)-0833, 2021). A site's number counts its element's sites in the structure's order.", "The gradients are those of the magnetic state, whose order, uneven filling of the orbitals or slight distortion can give a site a gradient or an asymmetry that the structure's symmetry forbids. Where it makes a site's atoms differ, the largest is given. An NQR line leaves out the hyperfine field of that order, which would split it."], "caution": "Some of these results are doubtful; see the notes after them.", "structure": {"cell": {"a": 4.215, "c": 16.351}, "sites": [["Ba", "3a", 0, 0, 0], ["Ni", "3a", 0, 0, 0.1787], ["Ni", "3a", 0, 0, 0.5008], ["Rh", "3a", 0, 0, 0.8192]], "relaxed_in": "r²SCAN", "starting_structure": "a calculated one from the Alexandria database"}, "values": {"sites": {"Ba": {"Vzz_1e21_V_per_m2": -15.9, "asymmetry": 0.0, "Vzz_axis": "along c (along its bonds to Ni and Rh)", "isotope": "137Ba", "quadrupole_coupling_size_MHz": 90.9, "highest_NQR_line_MHz": 45.5}, "Ni1": {"Vzz_1e21_V_per_m2": 1.47, "asymmetry": 0.0, "isotope": "61Ni", "quadrupole_coupling_size_MHz": 5.76, "highest_NQR_line_MHz": 2.88}, "Ni2": {"Vzz_1e21_V_per_m2": -2.04, "asymmetry": 0.0, "isotope": "61Ni", "quadrupole_coupling_size_MHz": 8.0, "highest_NQR_line_MHz": 4.0}, "Rh": {"Vzz_1e21_V_per_m2": 5.87, "asymmetry": 0.0}}}, "ground_state": {"method": "r²SCAN", "program": "our DFT code", "energy_above_hull_meV_per_atom": 58, "magnetic_order": "antiferromagnetic", "kind_of_order_is_decided_in_this_method": false}, "notes_on_the_results": {"notes": ["The gradient at Ni1 and Ni2 is less sure than the known error says. In our repeats of gradients over 0.3 × 10²¹ V/m² that passed our other checks, our DFT code's and VASP's sizes differed by over a quarter at 17 of 48 sites of Ni and 12 of 44 of Ir, against 4% of all others.", "At Ni1, Ni2 and Rh, a coarser mesh of k-points may change the gradient by up to a quarter, or by 0.04 × 10²¹ V/m² where it is small.", "The remaining notes are on the crystal's structure and ground state.", "Another structure of this formula, one from Alexandria in space group R-3m, lies 12 meV per atom below the crystal.", "The magnetic order is undecided, since the lowest states are too close to rank with confidence. DFT often gives a metal weak moments that the real one lacks, so this one's may not be real."]}, "run_times": {"this_property": ["Our DFT code, r²SCAN single point with electric field gradients, 2 runs (8 atoms, spin-polarised): 41 s (1,250 k-points) and 2.3 min (2,646 k-points) on 16 vCPUs (Intel Xeon)."]}}